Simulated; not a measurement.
{"material": "amorphous Si₆₆Ti₂₅Sr₉ oxide", "nominal_atomic_percent": {"O": 65.64, "Si": 22.68, "Sr": 3.09, "Ti": 8.59}, "how_its_cells_were_made": "The learned potential PET-MAD-S 1.6 cooled 6 melts of about 100 atoms (starting temperature 3800 to 4300 K) at 83 to 94 K/ps, with its pressure corrected to DFT's, to 45% of their starting temperature, and then to 300 K in a few ps. VASP, in r²SCAN+rVV10 without spin, then relaxed each glass's atoms and volume at 0 K. Springs kept the hot anions from pairing. So fast a quench leaves more disorder than a real glass has, and the composition may really crystallise or unmix.", "cell": "Number 3 of 6. One cell's values scatter about the glass's.", "atoms_in_the_cell": {"O": 65, "Si": 22, "Sr": 3, "Ti": 9}, "structure": {"method": "A learned potential's quench, last relaxed in r²SCAN+rVV10 by our DFT code.", "cubic_cell_side_angstrom": 11.173, "positions_angstrom": {"O": [[10.92, 2.69, 6.4], [5.51, 1.19, 4.59], [2.19, 8.76, 10.81], [1.22, 10.11, 8.39], [1.83, 7.75, 2.11], [2.5, 2.09, 3.35], [3.11, 4.9, 9.34], [5.51, 5.56, 4.64], [3.93, 4.75, 0.84], [0.71, 10.45, 2.99], [10.9, 3.11, 11.07], [3.01, 8.34, 4.29], [5.22, 9.47, 0.75], [7.56, 4.31, 4.09], [4.47, 6.79, 10.4], [9.35, 6.38, 0.07], [4.1, 5.28, 6.85], [2.98, 7.61, 8.14], [9.66, 8.99, 3.31], [10.58, 0.28, 7.1], [2.39, 2.89, 10.84], [6.88, 3.47, 8.54], [11.07, 8.93, 0.95], [6.45, 4.95, 11.0], [4.01, 9.77, 6.2], [8.61, 9.28, 8.92], [10.52, 8.87, 6.97], [7.35, 10.61, 3.67], [7.57, 8.81, 1.71], [3.74, 3.61, 4.7], [0.86, 4.22, 4.64], [4.42, 7.23, 2.17], [0.95, 1.39, 1.31], [6.15, 9.41, 7.69], [9.38, 10.81, 1.85], [8.57, 7.22, 7.61], [7.57, 1.93, 3.0], [5.99, 6.64, 8.23], [7.37, 10.66, 11.06], [10.63, 4.99, 9.35], [8.5, 4.0, 10.38], [3.09, 11.0, 4.1], [3.14, 11.03, 1.23], [4.89, 3.22, 10.04], [6.81, 5.89, 2.1], [9.94, 2.38, 8.76], [0.77, 6.56, 0.02], [7.05, 0.9, 8.85], [2.82, 1.51, 6.34], [5.19, 0.76, 7.24], [5.56, 0.57, 2.06], [1.36, 9.89, 5.76], [7.76, 6.88, 4.48], [5.03, 0.56, 10.67], [8.85, 4.03, 1.88], [6.84, 8.03, 10.47], [1.34, 3.98, 1.86], [9.81, 5.03, 5.79], [6.99, 2.2, 11.06], [9.8, 2.93, 4.07], [2.73, 5.81, 3.58], [8.39, 1.85, 6.68], [5.82, 3.38, 6.25], [3.9, 10.26, 8.75], [10.71, 7.59, 9.21]], "Si": [[0.37, 10.17, 7.02], [6.47, 0.81, 3.37], [8.45, 3.25, 3.26], [9.92, 1.77, 7.25], [6.6, 3.52, 10.16], [3.07, 7.29, 3.04], [8.35, 9.82, 2.69], [1.21, 7.99, 0.66], [4.77, 4.47, 5.63], [6.66, 0.77, 10.39], [4.88, 10.35, 7.42], [10.64, 6.35, 10.25], [9.63, 8.29, 8.23], [2.85, 9.73, 5.08], [6.89, 5.78, 3.76], [10.65, 9.84, 2.21], [10.6, 3.77, 5.24], [3.58, 4.02, 10.61], [9.98, 3.57, 9.86], [1.09, 2.87, 0.72], [4.7, 10.99, 0.92], [6.78, 9.22, 0.36]], "Sr": [[9.97, 7.27, 5.05], [7.59, 5.19, 6.75], [3.24, 1.54, 8.72]], "Ti": [[5.05, 6.21, 0.75], [2.0, 0.5, 2.5], [7.04, 8.13, 8.6], [3.66, 1.61, 4.87], [4.14, 6.21, 8.47], [2.56, 9.05, 9.08], [6.68, 1.99, 7.38], [8.12, 5.21, 0.75], [2.19, 4.09, 3.5]]}}, "density": {"method": "The volume that VASP's r²SCAN+rVV10 gave after the learned potential's quench.", "known_error": "It was 4% from the measured density (root mean square) in 45 oxide glasses and dense films.", "g_per_cm3": 2.8}, "thermal_conductivity": {"method": "Calculated by the harmonic theory of Allen and Feldman, in r²SCAN+rVV10 without spin, by our plane-wave PAW DFT code. That relaxed the cell's atoms again at its volume, to 0.003 eV/Å, and found its force constants by perturbation theory, at 500 eV and Γ. They were interpolated to 4×4×4 wavevectors, with the long-ranged forces of the Born charges. A mode's diffusivity sums its couplings to the others by the heat flux, and we gave that sum's delta function a Gaussian's standard deviation of 1.4 meV, which is four spacings of the lower half of the modes. The modes have Bose–Einstein statistics, and the structure is frozen at every temperature. Anharmonicity, the long free paths of sound waves, any electrons' heat and a film's interfaces are left out.", "known_error": "It usually reads low, and it failed its check on films. For about 55 bulk oxide glasses at room temperature, it gave a median 0.8 of the measured value, and 0.65 to 1.1 for eight in ten. About a quarter of those were measured as diffusivities, which we multiplied by our own heat capacities. For 19 oxide and nitride films the median was 0.8 too, but that range was 0.5 to 1.6, and it predicted the changes between one laboratory's films no better than assuming none. In–Zn and In–Ga–Zn oxides read 0.45 to 0.75, and no oxide of Hf or Zr could be checked. Other temperatures are nearly unchecked, and the cold values can be much lower still, as Si₃N₄'s was at 100 K.", "cautions": ["Some of these results are doubtful; see the notes after them."], "at_300_k_w_per_m_k": 0.872, "along_x_y_and_z_at_300_k_w_per_m_k": [0.934, 0.841, 0.841], "by_temperature_w_per_m_k": {"100 K": 0.467, "150 K": 0.629, "200 K": 0.738, "250 K": 0.815, "300 K": 0.872, "400 K": 0.95, "500 K": 0.999, "600 K": 1.03}, "notes_on_the_results": {"cautions": ["In this cell, some interpolated modes away from Γ are imaginary, and are left out."]}}, "dielectric_response": {"method": "Perturbation theory in r²SCAN+rVV10 by our DFT code, on a shifted 2×2×2 mesh, with the ions' part from the harmonic modes at Γ. One soft mode can dominate that part in a cell.", "known_error": "These weren't themselves checked against measurements. In 356 oxide cells both constants were a median 2% above those of a method in VASP, whose static constant erred by about 25% against measured oxides. That one was 1.6 to 1.8 times too high for five of nine films with much La or Zr, and only 0.4 to 0.6 of the four highest measured constants, those of Nb₂O₅, SrTa₂O₆, LaLuO₃ and a bismuth borate.", "electronic_dielectric_constant": 2.8, "static_dielectric_constant": 7.5, "mean_born_charges_e": {"O": -1.85, "Si": 3.46, "Sr": 2.52, "Ti": 4.06}}, "run_times": ["r²SCAN+rVV10 relaxation, perturbation theory with a field and Allen–Feldman sums in our DFT code (99 atoms): 414 s on 16 vCPUs (AMD EPYC)."]}